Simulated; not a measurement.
{"film": "amorphous In–Zn oxide (In:Zn = 1:2)", "defect": "one added H", "method": "Plane-wave PAW DFT in VASP 6.6.1, with the potentials In_d, Ga_d_GW, Zn, O and H, at 450 eV, in a periodic amorphous cell of about 72 metal atoms, made self-consistent at the one k-point (¼, ¼, ¼). Each run begins with a rough one in PBEsol, which in a charged cell gives a BRMIX warning, as it starts from neutral atoms. Every run is a single point at a structure that r²SCAN relaxed in our DFT code, in a cell that a learned potential had quenched. A defect's structure is a minimum from a search about one site. It needn't be the lowest there, nor its charge the stable one. The cell has one defect for about 100 O, and a uniform background cancels any charge. Its O are matched to the perfect film's by the least movement, which also names any vacant site, and a distance from the defect is from the nearest of that site and its H. r²SCAN and LAK are meta-GGAs, and HSE06 is a screened hybrid. A quadrupole coupling, as NMR sees it, is C_Q = eQV_zz/h, where V_zz is the largest principal value in size of the electric field gradient at the nucleus, with the atoms at rest and no spin. η is that tensor's asymmetry, from 0 to 1, and near 1 the sign of C_Q means little. Q is 2.85783 for ²H, −25.58 for ¹⁷O, 772 for ¹¹⁵In, 107 for ⁷¹Ga and 122 for ⁶⁷Zn, in mb (Pyykkö, Mol. Phys. 116, 1328, 2018), the last good to 8%. The cores are frozen, so their polarisation is left out. The atoms described are any H, any hydroxyl's O, the nearest metal to any H on metal and, where electrons are trapped, the nearby metal or pair of metals whose spheres gain most s electrons in r²SCAN. Beside an H, those must also match the metals that hold the electrons in our DFT code. If that leaves no O or no metal, the most changed one is added, which is that within 4 Å whose 1s level the defect moves most, up or down. In, Ga and Zn count as bonded to O within 2.65, 2.35 and 2.5 Å, and to H within 2.45, 2.2 and 2.25, and H to O within 1.3.", "film's_making": "The film is modelled by 7 cubic, periodic and stoichiometric cells of 156 atoms, with no surface and no hydrogen of their own. A learned potential cooled each from a melt, at 10 K/ps from 1,900 to 700 K, at no pressure. 1 more of this film's cells was dropped for beginning to crystallise. r²SCAN relaxed the cells to zero pressure, though a cube keeps a shear stress of about 1 GPa, and aged them: it put a vacancy (neutral, and +2) or a proton at each O, or a hydride beside each metal atom, relaxed, undid that and relaxed again, and kept any form that was over 0.04 eV lower with no O–O or metal–metal bond. A wider search can still find lower ones. A sputtered or ALD film isn't made so, and its structure may differ.", "known_errors": "Against PySCF's r²SCAN with all electrons in 11 small molecules, the gradients at In, Ga and Zn were on average 10 to 12% too small with the usual potentials, and 2 to 4% with semicore ones, which free the next s and p shells. With either they were about 4% too small at O, and 3% too large at H. In four cells of amorphous InGaZnO₄, semicore potentials raised In's by 10%, Ga's by 9% and Zn's by 4%. No value here is corrected for that. In five defects' cells with the usual potentials, a cutoff of 600 eV or four k-points moved an element's in r²SCAN by under 1% on average. No larger cell was tried, and no second code has repeated a film.", "lab_check": "Against seven measured couplings of Zn, Ga and O in crystalline oxides and hydroxides, r²SCAN's median miss was 20%, which misses our bar of 15%, LAK's 20% and HSE06's 18%. r²SCAN's were 20 to 26% too small at three Ga, 43% at the one Zn, and up to 17% too large at three O. With semicore potentials, which we tried afterwards, its median miss was 18%. We found none at In or H, or in a film.", "series": "Quadrupole couplings: added H atoms in amorphous In–Zn oxide (In:Zn = 1:2)", "cell": {"name": "cell 4, site 141", "atoms_with_no_defect": "In24 Zn48 O84", "side_Å": 12.48, "film's_density_g/cm³": 6.17}, "charge": "+1", "hydrogen_is": "a hydroxyl", "atoms_within_4_Å_of_the_defect_or_described_below,_by_their_numbers_in_this_cell,_xyz_in_Å": "H 156: 0.00 0.00 0.00; O 89: -0.52 -0.46 -0.73; O 141: 0.79 0.68 1.22; Zn 25: -0.30 2.12 0.61; In 4: 0.53 -2.34 -0.57; In 12: -1.42 0.84 -2.18; O 76: 0.41 -2.27 1.51; Zn 45: -0.35 0.32 2.75; Zn 59: 2.03 0.34 -2.01; O 84: -1.14 2.52 -1.01; O 74: -1.83 1.47 1.78; O 94: 2.29 -1.46 -1.38; Zn 54: 2.57 1.41 1.03; O 144: 2.60 1.85 -0.87; In 14: -3.29 0.26 0.91; Zn 62: -1.38 -2.23 2.21; O 150: 0.67 1.00 -3.24; O 126: -1.23 -3.17 -1.34; In 18: 2.27 -1.46 2.49; O 78: -2.98 -1.87 1.09; O 112: 3.48 -0.34 1.22; O 117: -3.53 0.80 -1.12", "nuclei": [{"nucleus": "²H of atom 156", "is": "a hydroxyl's H", "neighbours_(and_how_many_O_each_metal_has)": "nearest O at 1.005 and 1.61 Å; its O has In at 2.15 Å (6 O), In at 2.16 Å (5 O)", "C_Q_MHz": {"r²SCAN": 0.178, "LAK": 0.175, "HSE06": 0.178}, "η": {"r²SCAN": 0.15, "LAK": 0.15, "HSE06": 0.15}}, {"nucleus": "¹⁷O of atom 89", "is": "a hydroxyl's O", "neighbours_(and_how_many_O_each_metal_has)": "In at 2.15 Å (6 O), In at 2.16 Å (5 O); H at 1.005 Å", "from_the_defect_Å": 1.01, "in_the_perfect_film": "In at 2.04 Å (5 O), In at 2.10 Å (6 O), In at 2.20 Å (5 O), Zn at 2.40 Å (5 O)", "moved_from_there_Å": 0.93, "in_the_perfect_film_in_r²SCAN": {"C_Q_MHz": 4.54, "η": 0.49}, "C_Q_MHz": {"r²SCAN": 5.15, "LAK": 5.0, "HSE06": 5.34}, "η": {"r²SCAN": 0.68, "LAK": 0.83, "HSE06": 0.62}}, {"nucleus": "⁶⁷Zn of atom 45", "is": "the most changed metal within 4 Å", "neighbours": "O at 1.94, 2.03, 2.08, 2.11 and 2.16 Å; nearest metal Zn at 2.68 Å", "from_the_defect_Å": 2.79, "in_the_perfect_film": "O at 1.93, 2.03, 2.07, 2.12 and 2.31 Å; nearest metal Zn at 2.54 Å", "moved_from_there_Å": 0.28, "in_the_perfect_film_in_r²SCAN": {"C_Q_MHz": -16.8, "η": 0.15}, "C_Q_MHz": {"r²SCAN": -13.9, "LAK": -14.3, "HSE06": -14.6}, "η": {"r²SCAN": 0.78, "LAK": 0.78, "HSE06": 0.71}}], "other_atoms_within_4_Å": {"columns": "the atom (and its neighbours), its distance from the defect in Å, C_Q in MHz in the perfect film in r²SCAN, the same here in r²SCAN, LAK and HSE06, and η here in r²SCAN", "rows": ["O 141 (Zn3, was InZn3) 1.61 -1.71 2.64 2.48 2.77 0.61", "Zn 25 (4 O, was 5 O) 2.23 -28.7 -24.7 -24.9 -26.0 0.87", "In 4 (5 O) 2.46 187 -93 -94 -99 0.50", "In 12 (6 O) 2.74 331 -289 -288 -308 0.81", "O 76 (In2Zn2) 2.76 2.08 2.84 2.73 2.96 0.49", "Zn 59 (4 O) 2.87 14.7 21.3 21.8 21.8 0.65", "O 84 (InZn2) 2.94 2.93 3.92 3.61 4.13 0.33", "O 74 (In2Zn2, was In2Zn3) 2.95 2.63 3.16 2.98 3.31 0.89", "O 94 (InZn3) 3.04 -3.26 -2.24 -2.08 -2.42 0.73", "Zn 54 (4 O) 3.11 -10.1 -7.3 -7.5 -7.5 0.83", "O 144 (InZn3) 3.31 -1.68 -1.58 -1.56 -1.58 0.16", "In 14 (4 O, was 5 O) 3.43 -212 254 250 265 0.84", "Zn 62 (4 O) 3.43 -14.1 -13.6 -13.9 -14.2 0.43", "O 150 (In2Zn2) 3.45 -2.46 -2.49 -2.36 -2.57 0.26", "O 126 (InZn3) 3.66 -2.33 -2.05 -1.89 -2.20 0.83", "In 18 (5 O) 3.67 -149 -169 -168 -179 0.81", "O 78 (InZn3) 3.68 -2.14 -2.98 -2.86 -3.15 0.17", "O 112 (InZn3) 3.70 3.51 3.60 3.45 3.77 0.69", "O 117 (In4) 3.79 2.56 -2.17 -2.08 2.31 1.00"]}, "run_times": ["r²SCAN ground state, with core levels and field gradients, in VASP, 2 runs (156 to 157 atoms): 546 to 675 s each on 16 vCPUs (AMD EPYC).", "LAK ground state, with core levels and field gradients, in VASP (157 atoms): 546 s on 16 vCPUs (Intel Xeon).", "HSE06 ground state, with core levels and field gradients, in VASP (157 atoms): 2,294 s on 16 vCPUs (Intel Xeon)."]}